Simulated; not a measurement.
{"formula": "MgZnS2", "space_group": "P-4m2", "property": "surface energy and band edges", "of": {"face": "(1 1 2)", "termination": "MgZnS2, with MgZnS2 at 1.96 Å beneath it as cut"}, "method": {"name": "r²SCAN on a slab, with HSE06 for the band edges that are marked so", "program": "dft", "known_error": "In our tests on ten faces, ionisation energies were on average 0.4 eV off in HSE06 and 0.8 in r²SCAN, and up to 1.1 and 1.7 too low (MgO), and seven faces' affinities 0.3 and 0.4 eV off on average, and up to 0.9 and 1.2; the surface energy is untested."}, "notes": ["The cut breaks 4.6 Mg–S (2.43 Å) and 4.6 Zn–S (2.35 Å) bonds per nm², for the two new faces together.", "The slab is bare and stoichiometric. A learned potential (PET-OMat) chose its cut and starting positions, from which r²SCAN relaxed it, with its middle held. A reconstruction may have been missed.", "The remaining notes are on the crystal's structure and ground state.", "The gap in r²SCAN is typically 20 to 30% too narrow, by our tests."], "values": {"surface_energy_J_per_m2": 0.6, "ionisation_energy_eV": 6.56, "electron_affinity_eV": 3.33, "ionisation_energy_hse06_eV": 6.99, "electron_affinity_hse06_eV": 3.18, "gap_at_face_eV": 3.23, "tensile_surface_stress_averaged_over_directions_N_per_m": 0.1, "outer_atoms_move_out_from_slab_middle_A": {"S": 0.1, "Zn": -0.45, "Mg": -0.33}}, "structure": {"cell": {"a": 3.901, "c": 5.545}, "sites": [["Mg", "1a", 0, 0, 0], ["Zn", "1c", 0.5, 0.5, 0.5], ["S", "2g", 0, 0.5, 0.2626]], "relaxed_in": "r²SCAN", "starting_structure": "a calculated one from the Materials Project", "slab": {"atoms": 40, "thickness_A": 19.6, "surface_cell": {"a": 5.52, "b": 7.82, "gamma": 90.0}}}, "ground_state": {"method": "r²SCAN", "program": "dft", "energy_above_hull_meV_per_atom": 31, "magnetic_order": "none"}, "run_times": {"this_property": ["The learned potential PET-OMat, first guess at the structure, which DFT may not use (4 atoms): 8 s on 4 vCPUs (Intel Xeon).", "The learned potential PET-OMat, screening and relaxations of candidate slabs, 3 runs (at most 128 atoms): from 27 s (1 face) to 1.8 min (12 faces) on 16 vCPUs, summing to 2.9 min.", "r²SCAN single point, 12 runs: from 6 s (4 atoms, 156 k-points) to 36 s (24 atoms, 24 k-points, cell with vacuum) on 4 vCPUs, summing to 3.8 min.", "r²SCAN single point (40 atoms, 12 k-points, cell with vacuum): 24 s on 16 vCPUs (AMD EPYC).", "r²SCAN relaxation in a fixed cell, 5 runs (cell with vacuum): from 9 s (32 atoms, 9 k-points, 2 steps) to 29 s (40 atoms, 9 k-points, 4 steps) on 16 vCPUs (AMD EPYC), summing to 77 s.", "r²SCAN relaxation in a fixed cell (24 atoms, 9 k-points, cell with vacuum, 3 steps): 18 s on 4 vCPUs (AMD EPYC).", "r²SCAN single point with band energies, 3 runs (cell with vacuum): from 23 s (32 atoms, 16 k-points, bands at 17 k-points) to 55 s (40 atoms, 12 k-points, bands at 22 k-points) on 16 vCPUs (AMD EPYC), summing to 1.8 min.", "r²SCAN single point with band energies, 2 runs (4 atoms, bands at 1 k-point): 5 s (108 k-points) and 6 s (64 k-points) on 4 vCPUs (AMD EPYC).", "HSE06 single point (4 atoms, 64 k-points): 6 s on 16 vCPUs (AMD EPYC).", "HSE06 single point, 3 runs (cell with vacuum): from 94 s (16 atoms, 12 k-points) to 5.5 min (28 atoms, 6 k-points) on 16 vCPUs (AMD EPYC), summing to 9.3 min.", "Together these used 4.5 vCPU-hours.", "These runs were for 3 cuts of its faces together."]}}